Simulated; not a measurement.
{"formula": "Y6ScPd3", "space_group": "Cmc2_1", "property": "magnetic ground state among collinear orders", "method": {"name": "r²SCAN", "program": "dft", "known_error": "On metals with no moment on V to Ni or in an f shell in our tests, it told rightly whether a magnet has a net moment or is an antiferromagnet in 4 of 7, gave moments to 7 of 18 that have no magnetic order, and made weak magnets' moments several times too large. Its competing phases and elements may have used any of our builds. Put on one zero, their energies agreed within 0.13 meV per atom in nine of ten, but about one magnetic run in fifty ended in another state."}, "notes": ["The moments are spins alone, and a site's is that within a sphere whose radius is about 0.4 of its atom's shortest bond.", "A label such as Y2 counts that element's sites, in the structure's order.", "The polarisation is averaged over about 0.1 eV."], "caution": "Some of these results are doubtful; see the notes after them.", "values": {"magnetic_order": "ferromagnetic", "kind_of_order_is_decided_in_this_method": false, "net_moment_μB_per_formula_unit": 0.33, "magnetisation_T": 0.014, "site_moments_μB": {"Y2": 0.03, "Y4": 0.03, "Sc": -0.03}, "spin_polarisation_at_fermi_level_percent": 7}, "structure": {"cell": {"a": 11.223, "b": 13.297, "c": 7.176}, "sites": [["Y", "4a", 0, 0.0392, 0], ["Y", "4a", 0, 0.2252, 0.3608], ["Y", "8b", 0.1654, 0.4635, 0.5226], ["Y", "8b", 0.2249, 0.1955, 0.6757], ["Sc", "4a", 0, 0.3209, 0.8976], ["Pd", "4a", 0, 0.4142, 0.2221], ["Pd", "8b", 0.1921, 0.101, 0.3059]], "relaxed_in": "r²SCAN", "starting_structure": "a calculated one from the Alexandria database"}, "ground_state": {"method": "r²SCAN", "program": "dft", "energy_above_hull_meV_per_atom": 86}, "notes_on_the_results": {"notes": ["The magnetic order is undecided, since a rougher run with opposed spins, which are slight within the atomic spheres, ended near or below parallel spins and wasn't followed up. The values are for the lowest of the other states. DFT often gives a metal weak moments that the real one lacks, so this one's may not be real.", "No state is clearly lower than this one, of those found from 11 collinear starts. One rougher run, whose opposed spins are slight within the atomic spheres, ended 0.2 meV per magnetic atom below parallel spins, and isn't counted among the other states. The atoms that count as magnetic here are half of the Y and all of the Sc."]}}